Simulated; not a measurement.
{"formula": "CsPb2Br5", "space_group": "I4/mcm", "property": "the gap's shift by zero-point motion and by warming, and its slope", "method": {"name": "the gap with temperature, starting from the crystal as relaxed in r²SCAN+rVV10", "program": "VASP 6.6.1; our DFT code; the learned potential PET-OMAD; the learned potential PET-MAD", "settings": {"functional": "r2SCAN"}, "run_in": "r²SCAN", "in_general": "Second-order perturbation theory (Allen, Heine and Cardona, non-adiabatic) shifts the ground state's band edges by PBEsol's or r²SCAN's harmonic phonons, corrected for long polar waves. Thermal expansion comes from a learned potential, which relaxes the crystal itself, and its effect from the ground state's method. Anharmonicity, spin–orbit coupling and excitons are omitted. PBE's zero-point shifts mostly lie within 25% of measured ones (Miglio and others, 2020), and slopes are usually too gentle. A run that names no functional takes r²SCAN where the tool allows that for the crystal, and otherwise PBEsol. In our tests on 15 crystals, r²SCAN's zero-point shifts were 40% over measured ones at the median. PBEsol's shifts are ABINIT's or Quantum ESPRESSO 7.5's, with our own pseudopotentials. r²SCAN's are VASP's, from displaced supercells. Our scripts join the sums and work out α, the expansion, supercells' force constants and, outside ABINIT, the longest waves."}, "caution": "Some of these results are doubtful; see the notes after them.", "values": {"zero-point_shift_of_the_gap_with_r²SCAN's_phonons_in_meV": null, "shift_of_the_gap_at_300_K_from_the_static_crystal's_with_r²SCAN's_phonons_in_meV": null, "change_of_the_gap_with_temperature_near_300_K_with_r²SCAN's_phonons_in_meV/K": null, "change_of_the_gap_with_temperature_near_300_K_at_a_fixed_lattice_with_r²SCAN's_phonons_in_meV/K": -0.911, "zero-point_shift_of_the_gap_at_a_fixed_lattice_with_r²SCAN's_phonons_in_meV": -217, "shift_of_the_gap_at_300_K_at_a_fixed_lattice_with_r²SCAN's_phonons_in_meV": -427, "band_gap_at_300_K_with_r²SCAN's_phonons_in_eV": null, "Fröhlich_coupling_α_of_the_more_strongly_coupled_carrier_with_r²SCAN's_phonons": 7.7}, "structure": {"cell": {"a": 8.452, "c": 14.983}, "sites": [["Cs", "4a", 0, 0, 0.25], ["Pb", "8h", 0.1653, 0.6653, 0], ["Br", "4c", 0, 0, 0], ["Br", "16l", 0.1527, 0.6527, 0.3691]], "relaxed_in": "r²SCAN+rVV10", "starting_structure": "a calculated one from the Materials Project"}, "notes_on_the_results": {"notes": ["The gap with temperature, by the non-adiabatic theory of Allen, Heine and Cardona in VASP, with r²SCAN's electrons and harmonic phonons in the ground state's own cell. Between the ground state's band edges this calculation has a gap of 3.43 eV.", "At a fixed lattice, zero-point motion moves the valence edge (at a point near k = (0.53, 0, 0.02)) by +146 meV and the conduction edge (at the zone-boundary point k = (0, 0, 1)) by −71, and so the gap by −217. At 300 K these are +326, −101 and −427 meV.", "For comparison, the long-range field of polar phonons alone would bind a hole by 105 meV (α = 7.7, with ⟨√m⟩² = 1.6 electron masses), and an electron by 65 meV (α = 4.8, with ⟨√m⟩² = 0.62 electron masses). That is Fröhlich's αħω, with ε∞ = 4.4, ε₀ = 34.3 and a mean polar phonon of 14 meV. The Born charges and ε∞ are by perturbation theory in our DFT code, with r²SCAN.", "The phonons' mean energy is 10 meV. The atoms' root mean square displacements along one axis at 0 and 300 K are, in pm: Br 5.3 and 14.7; Cs 4.9 and 15.5; Pb 4.5 and 16.5.", "The crystal distorts, or has imaginary modes at rest or under a slight strain, in the learned potential PET-OMAD, which relaxes the structure in place of DFT. The thermal expansion is left out, since in the learned potential PET-MAD, which relaxes the structure in place of DFT, the crystal's phonons, averaged over its pulls and pushes, have an imaginary mode of 7i cm⁻¹. It may be unstable, or turn so under a slight strain, but a potential can also invent such a mode.", "Without the expansion there are no totals. At a fixed lattice, the gap changes by −0.911 meV/K near 300 K.", "The phonons were calculated in one supercell, of 64 atoms and with one wave vector for its electrons, and interpolated to a mesh of 10×10×10, with a correction for longer polar waves. Halving that mesh moves the shifts at 0 and 300 K by 48 and 17 meV, and the slope by 0.14 meV/K, so they are rough. A hole couples so strongly that it may well trap itself, which this theory leaves out. The sum's broadening, of 20 meV, makes the polar phonons' part of the slope a tenth or two too steep. The valence edge's shift was taken 0.09 Å⁻¹ from it, at the nearest point that the sums' meshes hold, which makes it less sure. The conduction edge's shift was taken 0.08 Å⁻¹ from it, at the nearest point that the sums' meshes hold, which makes it less sure. Spin–orbit coupling is left out, which with Pb can change an edge and its shift."]}, "run_times": {"this_calculation": ["Our DFT code, r²SCAN single point (16 atoms, 16 k-points): 7 s on 4 vCPUs (AMD EPYC).", "Our DFT code, r²SCAN DFPT permittivity and Born charges with their ground state (16 atoms, 16 k-points, further k-points of its own for the field's response): 13 s on 16 vCPUs (AMD EPYC).", "The learned potential PET-OMAD, relaxation, and quasi-harmonic phonons in supercells (16-atom unit cell): 1.8 min on 4 vCPUs (Intel Xeon).", "The learned potential PET-MAD, relaxation, and quasi-harmonic phonons in supercells (16-atom unit cell): 87 s on 4 vCPUs (Intel Xeon).", "Our DFT code, r²SCAN+rVV10 single point with band energies (16 atoms, 16 k-points, bands at 1 k-point): 10 s on 4 vCPUs (Intel Xeon)."]}}